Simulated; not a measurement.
{"formula": "RbWO(P2O7)", "space_group": "P2_1/c", "property": "Bader charges", "method": {"name": "r²SCAN+U (U = 3 eV on W), with Bader's analysis of the density", "program": "our DFT code", "known_error": "In our tests on over 100 crystals, our DFT code's and VASP's mean charges of an element differed by 0.01 e in the median, and by about 0.3 e at most, in perchlorates, where our DFT code's match a calculation with all the electrons."}, "notes": ["Sites are numbered by element in the order of the structure's list, and are given only where an element's atoms differ by 0.05 e or more.", "A Bader charge is not an oxidation state: in a salt it's usually smaller, and in an alloy it also counts how the atoms share the space.", "Our own script averages the atoms' charges, and gives any maximum of the density on a bond between two like atoms of a non-metal or metalloid to those atoms.", "The values leave out spin–orbit coupling.", "The remaining notes are on the crystal's structure and ground state.", "The gap in r²SCAN+U may be too narrow, but a U on Mo or W can also open a gap in a crystal that is really a metal.", "The magnetic orders were compared without spin–orbit coupling, which is strong on W, and can change which is lowest.", "r²SCAN+U can choose the wrong magnetic order, or give one to a crystal that really has none.", "A U can give moments to a compound with one d electron that really has none, as it does the metal SrVO₃, and VO₂, whose ions really pair."], "caution": "The crystal's structure or ground state is in some doubt; see the notes after the results.", "values": {"mean_charges_e": {"Rb": 0.91, "W": 2.93, "P": 3.89, "O": -1.45}, "charges_of_unlike_sites_e": {"O1": -1.5, "O2": -1.61, "O3": -1.56, "O4": -1.49, "O5": -1.5, "O6": -1.53, "O7": -1.49, "O8": -0.96}, "mean_basin_volumes_Å3": {"Rb": 26.4, "W": 10.2, "P": 2.8, "O": 16.5}}, "structure": {"cell": {"a": 5.105, "b": 11.981, "c": 12.77, "beta": 112.93}, "sites": [["Rb", "4e", 0.2041, 0.1229, 0.4646], ["W", "4e", 0.4142, 0.1059, 0.174], ["P", "4e", 0.1023, 0.7064, 0.8336], ["P", "4e", 0.1189, 0.0721, 0.8744], ["O", "4e", 0.0625, 0.2012, 0.1363], ["O", "4e", 0.0838, 0.1833, 0.8002], ["O", "4e", 0.1421, 0.6031, 0.9018], ["O", "4e", 0.1796, 0.5366, 0.639], ["O", "4e", 0.252, 0.5158, 0.3255], ["O", "4e", 0.2993, 0.1098, 0.9929], ["O", "4e", 0.3863, 0.7483, 0.3359], ["O", "4e", 0.4832, 0.6023, 0.1819]], "relaxed_in": "r²SCAN+U (U = 3 eV on W)", "starting_structure": "a calculated one from the Materials Project"}, "ground_state": {"method": "r²SCAN+U", "program": "our DFT code", "energy_above_hull_meV_per_atom": 0, "magnetic_order": "ferromagnetic", "kind_of_order_is_decided_in_this_method": false}, "notes_on_the_results": {"notes": ["The basins leave out 3% of the cell, where the density is under 0.001 electrons per bohr³.", "The remaining notes are on the crystal's structure and ground state.", "The magnetic order is undecided, since the lowest states are too close to rank with confidence.", "The gap depends on the order: in r²SCAN+U and on the same k-points, another state, with opposed spins and no net moment, has a gap that is 0.27 eV wider."]}, "run_times": {"this_property": ["Our DFT code, r²SCAN+U single point with Bader charges (48 atoms, 72 k-points, spin-polarised): 2.4 min on 16 vCPUs (AMD EPYC)."]}}